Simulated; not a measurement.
{"formula": "Zr4PN2S", "space_group": "P-6m2", "property": "plasma frequency and Fermi velocity", "method": {"name": "r²SCAN", "program": "The DFT code and BoltzTraP2 26.3.1", "known_error": "In our tests on 28 metals, its plasma frequencies missed the measured ones by 13% in the median and were mostly too high, most of all in the magnets Fe and FeSn, at 1.7 and 2.6 times the measured."}, "notes": ["BoltzTraP2 interpolated the bands from 160 irreducible k-points. The sums over the Fermi surface are at 300 K, without spin–orbit coupling. The plasma frequency is Drude's, unscreened. All electrons are taken to have one mean free path λ, which isn't calculated. Correlations that make electrons heavier are left out."], "values": {"plasma_frequency_eV": 4.47, "rms_fermi_velocity_1e5_m_per_s": 5.43, "resistivity_times_mean_free_path_1e-16_ohm_m2": 14.3, "lowest_plasma_frequency_eV": 3.43, "highest_plasma_frequency_eV": 4.91, "resistivity_times_mean_free_path_along_best_axis_1e-16_ohm_m2": 11.9, "resistivity_times_mean_free_path_along_worst_axis_1e-16_ohm_m2": 24.3}, "structure": {"cell": {"a": 3.411, "c": 11.958}, "sites": [["Zr", "2g", 0, 0, 0.3488], ["Zr", "2h", "1/3", "2/3", 0.1489], ["P", "1a", 0, 0, 0], ["N", "2i", "2/3", "1/3", 0.2499], ["S", "1d", "1/3", "2/3", 0.5]], "relaxed_in": "r²SCAN", "starting_structure": "a calculated one from the Open Quantum Materials Database"}, "ground_state": {"method": "r²SCAN", "program": "dft", "energy_above_hull_meV_per_atom": 96, "magnetic_order": "none"}, "notes_on_the_results": {"notes": ["The plasma frequency is 4.91 eV in the ab plane and 3.43 along c, with a root mean square of 4.47. On their own k-mesh, these sums have 0.39 states per eV and atom at the Fermi level.", "The resistivity times λ is 11.9 × 10⁻¹⁶ Ω m² in the ab plane and 24.3 along c, with a harmonic mean of 14.3."]}, "run_times": {"this_property": ["r²SCAN single point with band energies, 2 runs (8 atoms, 576 k-points): 18 s (bands at 72 k-points) and 20 s (bands at 160 k-points) on 4 vCPUs (AMD EPYC).", "r²SCAN single point with band energies (8 atoms, 576 k-points, bands at 320 k-points): 7 s on 16 vCPUs (AMD EPYC).", "BoltzTraP2, band interpolation and Boltzmann transport, 2 runs (8 atoms, 6 bands): 8 s (160 irreducible k-points) and 11 s (72 irreducible k-points) on 4 vCPUs (AMD EPYC).", "Together these used 5.7 vCPU-minutes."]}}